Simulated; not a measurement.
{"formula": "Sc2Co3Pd", "space_group": "P6_3/mmc", "property": "orbital make-up of the electronic states", "method": {"name": "r²SCAN, with Löwdin's projections of the states", "program": "our DFT code", "known_error": "In our tests on 61 crystals, our DFT code and VASP agreed within 0.05 eV on a centre and 1 point on a share nine times in ten, but another choice of orbitals often changes a share by 10 to 60% of itself, and typically moves a centre by 0.1 eV, or by 0.3 for an early metal's d and 0.7 for a metal's p."}, "notes": ["Our DFT code projects the states on free atoms' orbitals, made orthogonal by Löwdin's method, and our own script averages over energy, so counts and shares are approximate.", "A shell's centre is the mean energy of the middle 80% of its filled states, over all its element's atoms, and its marks are the means around their 10% and 90% points. Its count includes its share of the bonds, so a formally empty shell has one too.", "Energies are from the Fermi level, and states are counted down to −12 eV, or −17 for Sc 3d. A shell may have gaps between its marks, so its centre is a mean and needn't be a level. Weight in a distant band can pull a mark far out, and the centre too.", "Densities of states are of both spins, and are converged to about 5%, except beside narrow peaks and in dips. Those at the Fermi level are averaged over about 0.1 eV, so beside a steep edge they take in its tail.", "The rest of the states lies in shells that aren't named, such as most elements' outer s, or in no orbital, as between the atoms. Most metals' empty p shells aren't projected on, so their neighbours' counts and shares take in part of that weight.", "The d shell of Sc is wide enough to take in part of the neighbours' states, so its weight in the filled states and at the Fermi level can be too high.", "The remaining notes are on the crystal's structure and ground state.", "r²SCAN puts the magnetic metals Cr, Fe and Co too low in energy beside many of their compounds, so one that has been made can seem unstable, most of all where that element is among its competing phases.", "r²SCAN can give a metal moments that are too large, or that the real one lacks, and can choose the wrong order."], "structure": {"cell": {"a": 4.812, "c": 8.795}, "sites": [["Sc", "4f", "1/3", "2/3", 0.0782], ["Co", "6h", 0.8301, 0.6602, 0.25], ["Pd", "2a", 0, 0, 0]], "relaxed_in": "r²SCAN", "starting_structure": "a calculated one from the Alexandria database"}, "values": {"filled_shells": {"Sc 3d": {"electrons_per_atom": 1.9, "centre_eV": -2.18, "lower_mark_eV": -4.5, "upper_mark_eV": -0.4}, "Co 3d": {"electrons_per_atom": 7.8, "centre_eV": -2.38, "lower_mark_eV": -4.2, "upper_mark_eV": -0.8}, "Pd 4d": {"electrons_per_atom": 9.3, "centre_eV": -3.85, "lower_mark_eV": -4.8, "upper_mark_eV": -1.8}}, "states_at_the_fermi_level_per_eV_per_atom": 0.42, "mean_states_per_eV_per_atom_in_ranges_from_the_fermi_level": {"−1.5 to 0 eV": 0.98, "−0.3 to 0 eV": 0.59, "0 to 0.3 eV": 0.4, "0 to 1.5 eV": 0.96}, "shares_at_the_fermi_level_percent": {"Co 3d": 46, "Sc 3d": 27, "Pd 4d": 7, "the rest": 20}, "states_at_the_fermi_level_per_eV_per_atom_of_its_element": {"Sc 3d": 0.34, "Co 3d": 0.39, "Pd 4d": 0.18}}, "ground_state": {"method": "r²SCAN", "program": "our DFT code", "energy_above_hull_meV_per_atom": 32, "magnetic_order": "ferromagnetic"}, "notes_on_the_results": {"notes": ["Within 1.5 eV of the Fermi level the density of states, per eV and atom and averaged over about 0.1 eV, is highest (1.76) at +1.40 eV. Within 1.5 eV of the Fermi level it is lowest (0.36) at +0.10 eV."]}, "run_times": {"this_property": ["Our DFT code, r²SCAN single point with density of states (12 atoms, 324 k-points, 2,048-point k-mesh for the density of states, spin-polarised): 76 s on 16 vCPUs (Intel Xeon)."]}}